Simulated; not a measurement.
{"formula": "GdScS3", "space_group": "Pnma", "property": "Mössbauer parameters", "of": {"nucleus": "155Gd"}, "method": {"name": "r²SCAN", "program": "dft", "known_error": "In our tests its isomer shifts missed 17 measured ones by 0.02 mm/s on average, of a range of 0.7."}, "notes": ["The parameters are for atoms at rest. Velocities are for the γ ray of 86.5 keV. The coupling is eQVzz, for the ground level's tabulated quadrupole moment Q of +1270 mb (Stone, IAEA, INDC(NDS)-0833, 2021).", "The isomer shift is against a source in SmPd₃, from the density at the nucleus by a straight line that is fitted to the measured shifts of 17 sites. Thirteen of those sites are in closely related silicides, and none is in an oxide. In our tests on three metals, Vzz was 0.4 to 1.6 times the measured one.", "Spin–orbit coupling is left out, which can move the gradients at and beside Gd. In our tests it moved some heavy elements' by next to nothing, and Bi's in Bi₂Se₃ by over half.", "The gradients are those of the magnetic state, whose order, uneven filling of the orbitals or slight distortion can give a site a gradient or an asymmetry that the structure's symmetry forbids.", "The remaining notes are on the crystal's structure and ground state.", "The gap in r²SCAN is typically 20 to 30% too narrow, by our tests.", "r²SCAN can choose the wrong magnetic order, or give one to a crystal that really has none."], "caution": "The crystal's structure or ground state is in some doubt; see the notes after the results.", "values": {"sites": {"Gd": {"isomer_shift_mm_per_s": 0.57, "quadrupole_coupling_mm_per_s": -6.06, "Vzz_1e21_V_per_m2": -13.8, "asymmetry": 0.57, "Vzz_axis": "at 20° to its shortest bond (to S)"}}}, "structure": {"cell": {"a": 7.055, "b": 9.525, "c": 6.418}, "sites": [["Gd", "4c", 0.0993, 0.25, 0.4611], ["Sc", "4a", 0, 0, 0], ["S", "4c", 0.4549, 0.25, 0.6396], ["S", "8d", 0.1855, 0.5681, 0.6769]], "relaxed_in": "r²SCAN", "starting_structure": "a measured one from the Crystallography Open Database"}, "ground_state": {"method": "r²SCAN", "program": "dft", "energy_above_hull_meV_per_atom": 0, "magnetic_order": "antiferromagnetic", "kind_of_order_is_decided_in_this_method": false}, "notes_on_the_results": {"notes": ["No hyperfine field is given, since in our tests at Eu and Gd its contact part was 3 to 8 times the whole measured field.", "The remaining notes are on the crystal's structure and ground state.", "The magnetic order is undecided, since the lowest states are too close to rank with confidence.", "The gap depends on the order: in r²SCAN and on the same k-points, another state, with a net moment of 3.5 μB per formula unit, has a gap that is 0.07 eV narrower."]}, "run_times": {"this_property": ["r²SCAN single point with electric field gradients (20 atoms, 96 k-points, spin-polarised): 48 s on 16 vCPUs (AMD EPYC)."]}}